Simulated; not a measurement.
{"formula": "Cs3Ti2Br9", "space_group": "Cmc2_1", "property": "magnetic ordering temperature, exchange couplings and magnons", "method": {"name": "r²SCAN+U+rVV10 (U = 1.4 eV on Ti) fit to collinear orders' energies, with a classical Monte Carlo", "program": "The DFT code and UppASD 6.0.2", "known_error": "On oxides and fluorides with a U it was mostly too low, and came within a quarter of the measured ordering temperature for 7 of 9 in our first test but only 1 of 11 in a second, where it gave 0.1 to 2 times the measured one, and it was far too high for a ferromagnetic iodide."}, "notes": ["These values belong to the calculated collinear order, which may well not be the real one, and another order would have others.", "The couplings are from the energies of collinear orders, with the relaxed crystal held. 8 runs were made, in cells of up to 56 atoms. The k-meshes have 6 to 12 points.", "The model leaves out anisotropy, which can hold a collinear order against a small gain.", "The Curie–Weiss temperature is much rougher than an ordering temperature, and can have the wrong sign where couplings compete.", "A coupling's neighbours are the number of such pairs that an atom of its first site has, on average.", "With the same couplings, quantum spins S would have mean-field and Curie–Weiss temperatures (S + 1)/S times as large as these classical ones.", "With a U the couplings and magnons may still be too strong. Classical spins order too low, which can hide that in the temperature.", "An element's sites are numbered as they come in the structure.", "The remaining notes are on the crystal's structure and ground state.", "In our tests on five chlorides and bromides, the gap in r²SCAN with a U was up to 1.5 eV too narrow.", "r²SCAN+U+rVV10 can choose the wrong magnetic order, or give one to a crystal that really has none.", "A U can give moments to a compound with one d electron that really has none, as it does the metal SrVO₃, and VO₂, whose ions really pair.", "With a U, an order of the d orbitals can distort a crystal far more than it really does."], "caution": "Some of these results are doubtful; see the notes after them.", "values": {"curie_temperature_K": null, "mean_field_temperature_K": null, "curie_weiss_temperature_K": 6.5, "model_keeps_the_order": false, "magnon_bandwidth_meV": null, "mean_spins_with_what_they_induce_μB": {"Ti2": 1.0, "Ti1": 1.0}, "chief_couplings": [{"pair": "Ti2–Ti1", "distance_Å": 3.5, "neighbours": 1, "J_meV": 1.77}, {"pair": "Ti2–Ti1", "distance_Å": 7.39, "neighbours": 2, "J_meV": -0.04}]}, "structure": {"cell": {"a": 7.521, "b": 13.164, "c": 18.818}, "sites": [["Cs", "4a", 0, 0.0057, 0], ["Cs", "4a", 0, 0.3275, 0.3277], ["Cs", "4a", 0, 0.3349, 0.6737], ["Ti", "4a", 0, 0.3378, 0.0942], ["Ti", "4a", 0, 0.3404, 0.9084], ["Br", "4a", 0, 0.1726, 0.1634], ["Br", "4a", 0, 0.1762, 0.8384], ["Br", "4a", 0, 0.4966, 0.0029], ["Br", "8b", 0.2359, 0.2592, 0.0003], ["Br", "8b", 0.2435, 0.4216, 0.8378], ["Br", "8b", 0.2497, 0.4141, 0.1628]], "relaxed_in": "r²SCAN+U+rVV10 (U = 1.4 eV on Ti)", "starting_structure": "a calculated one from the Materials Cloud three-dimensional crystals database, as copied in the data set Massive Atomic Diversity"}, "ground_state": {"method": "r²SCAN+U+rVV10", "program": "dft", "energy_above_hull_meV_per_atom": 0, "magnetic_order": "ferromagnetic", "kind_of_order_is_decided_in_this_method": false}, "notes_on_the_results": {"notes": ["They are fitted to E = −Σ J e·e over pairs of unit vectors, so a positive J favours parallel spins. There are 3 couplings, out to 7.4 Å, which take in those of longer bonds. Of the couplings, 1 is too small to tell from none, and taken as none. The fit misses the energies by 0.03 meV per spin, where those energies span 1.9 meV per spin. So large a misfit could hide weak couplings that matter, so the results are rough.", "All of one atom's couplings add up to: Ti2 +1.69, Ti1 +1.69 meV.", "Cooled in UppASD, the model ends in a spiral or canted state, 0.08 meV per spin below this order. That gain is 8.6% of the cooled state's energy. In that state the Ti2–Ti1 pairs at 7.39 Å that are parallel in this order have a mean cosine of −1.00.", "In a classical Monte Carlo (UppASD) the cooled state orders at 0.31 K, against 7.2 K in mean field. Since that state isn't the collinear order that was calculated, neither of its temperatures is given as a value. In one direction its order has next to no stiffness, since its layers or chains are hardly coupled or since couplings cancel, and a lone layer or chain of such spins never quite orders. So the Monte Carlo's figure is only an estimate: the temperature at which the order spreads across the finite sample that was simulated, or across one of its layers. Whether and where the real crystal orders would depend on its anisotropy and on quantum fluctuations, which are left out.", "The remaining notes are on the crystal's structure and ground state.", "The crystal's relaxation began in space group P6_3/mmc with 28 atoms in the primitive cell, and didn't keep that symmetry.", "The magnetic order is undecided, since the lowest states are too close to rank with confidence.", "The gap depends on the order: in r²SCAN+U+rVV10 and on the same k-points, another state, with opposed spins and no net moment, has a gap that is 0.06 eV wider."]}, "run_times": {"this_property": ["r²SCAN+U+rVV10 single point, 8 runs (spin-polarised): from 22 s (28 atoms, 12 k-points) to 41 s (56 atoms, 6 k-points) on 16 vCPUs (AMD EPYC), summing to 4.3 min.", "UppASD, classical Heisenberg Monte Carlo temperature scan with the model's ground state (4 spins and 6 couplings per cell, supercells of some thousands of spins): 58 s on 16 vCPUs (Intel Xeon).", "Together these used 85 vCPU-minutes."]}}